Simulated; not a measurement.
{"formula": "SrMg2NiF8", "space_group": "Cmmm", "property": "electric field gradients and quadrupole couplings", "method": {"name": "r²SCAN+U (U = 2.4 eV on Ni)", "program": "our DFT code", "known_error": "In our tests on 74 crystals, none a known magnet or with a U, 83 quadrupole couplings lay typically 10% from the measured ones, but small ones can be far off, and in four salts with nearly degenerate d orbitals Fe's Mössbauer splittings were mostly 1.6 to 3 times too large."}, "notes": ["The gradients are for atoms at rest. Vzz is the tensor's principal value of largest size. A coupling is the size of eQVzz/h, for the isotope's tabulated quadrupole moment Q (Stone, IAEA, INDC(NDS)-0833, 2021). A site's number counts its element's sites in the structure's order.", "The gradient at Ni is less sure than the known error says. In our repeats of gradients over 0.3 × 10²¹ V/m² that passed our other checks, our DFT code's and VASP's sizes differed by over a quarter at 17 of 48 sites of Ni and 12 of 44 of Ir, against 4% of all others.", "The gradients are those of the magnetic state, whose order, uneven filling of the orbitals or slight distortion can give a site a gradient or an asymmetry that the structure's symmetry forbids. Where it makes a site's atoms differ, the largest is given. An NQR line leaves out the hyperfine field of that order, which would split it.", "The remaining notes are on the crystal's structure and ground state.", "In our tests on five chlorides and bromides, the gap in r²SCAN with a U was up to 1.5 eV too narrow. We have tested no fluoride, whose gap may be several eV too narrow.", "r²SCAN+U can choose the wrong magnetic order, or give one to a crystal that really has none."], "caution": "Some of these results are doubtful; see the notes after them.", "structure": {"cell": {"a": 6.789, "b": 7, "c": 6.477}, "sites": [["Sr", "2a", 0, 0, 0], ["Mg", "4l", 0, 0.5, 0.2648], ["Ni", "2d", 0, 0, 0.5], ["F", "4i", 0, 0.3327, 0], ["F", "4j", 0, 0.3014, 0.5], ["F", "8o", 0.2129, 0, 0.2864]], "relaxed_in": "r²SCAN+U (U = 2.4 eV on Ni)", "starting_structure": "a calculated one from the Alexandria database"}, "values": {"sites": {"Sr": {"Vzz_1e21_V_per_m2": 6.5, "asymmetry": 0.23, "isotope": "87Sr", "quadrupole_coupling_size_MHz": 47.9, "highest_NQR_line_MHz": 7.95}, "Mg": {"Vzz_1e21_V_per_m2": 1.38, "asymmetry": 0.83, "Vzz_axis": "along b", "isotope": "25Mg", "quadrupole_coupling_size_MHz": 6.62, "highest_NQR_line_MHz": 1.8}, "Ni": {"Vzz_1e21_V_per_m2": 2.68, "asymmetry": 0.07, "isotope": "61Ni", "quadrupole_coupling_size_MHz": 10.5, "highest_NQR_line_MHz": 5.24}, "F1": {"Vzz_1e21_V_per_m2": 4.5, "asymmetry": 0.2}, "F2": {"Vzz_1e21_V_per_m2": -7.69, "asymmetry": 0.71}, "F3": {"Vzz_1e21_V_per_m2": 7.78, "asymmetry": 0.21}}}, "ground_state": {"method": "r²SCAN+U", "program": "our DFT code", "energy_above_hull_meV_per_atom": 94, "magnetic_order": "antiferromagnetic", "kind_of_order_is_decided_in_this_method": false}, "notes_on_the_results": {"notes": ["Where the asymmetry is near 1, Vzz's sign and axis say little.", "The remaining notes are on the crystal's structure and ground state.", "The magnetic order is undecided, since the lowest states are too close to rank with confidence.", "The gap depends on the order: in r²SCAN+U and on the same k-points, another state, with a net moment of 2.0 μB per formula unit, has a gap that is 0.14 eV narrower."]}, "run_times": {"this_property": ["Our DFT code, r²SCAN+U single point with electric field gradients (24 atoms, 128 k-points, spin-polarised): 44 s on 16 vCPUs (Intel Xeon)."]}}